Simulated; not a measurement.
{"material": "amorphous SiO₂/largely crystalline HfO₂ with an oxide layer of Sm", "family": "dipole layers between amorphous silica and largely crystalline hafnia", "design": {"dopant": "Sm", "codopant": null, "share": 50}, "added_cations_1e14_per_cm2": {"Sm": 7.26}, "method": "Learned potentials made this structure. NEP89 quenched the two films, and PET-MAD relaxed them, and then, with every mass set to 25 u, melted the middle of the stack at 5000 K, held it at 3200 K for 4.5 ps, cooled it to 1400 K in 9 ps and then to 100 K, and relaxed it. r²SCAN in our DFT code at 500 eV (PAW, Γ point, dipole correction) then relaxed it for up to 12 steps, towards 0.12 eV/Å. Atoms tagged 0 stayed where the potentials put them, and those tagged 2 moved as one body. The undoped stacks' and crystalline oxides' values were calculated beforehand in our DFT code, with the same PAW files. A threshold shift is the vacuum step of a blank, which is the same stack with a layer of HfO₂, less this stack's. The learned potential is poor for open 4f shells, so it melted Y in place of Sm, and only the DFT relaxation tells the two apart. There Sm is trivalent, with its 4f electrons held in the core, so their levels are left out of the gap.", "check_against_measurements": "This method missed its check: for six elements, differences between mean shifts were 0.32 V off, where 0.25 was allowed and predicting no change gives 0.44. That supports a large change's direction, and not its size. The other quantities are unchecked. No measured shift was compared for Sm.", "limits": "There is no silicon channel, gate metal or fixed charge, and the layer was put at the interface by hand. The potentials have no explicit long-range electrostatics. PET-MAD's energies favour large dipoles more than r²SCAN's do, so it probably exaggerates differences between layers. The slab's free faces can set its gap. The melt's height is fixed by an assumed volume for each oxide, which the added thickness mostly repeats.", "note": "This is one small glass. Its step scatters from glass to glass by 0.6 to 1.2 V, depending on the layer, so only the mean of many is a prediction. A state's shares are as our DFT code divides it among the atoms, and another division would give other shares.", "caution": "Some of these results are doubtful; see the notes after them.", "zero_of_the_shifts": "The blank only adds HfO₂ to HfO₂, which should shift nothing, yet its vacuum step lies 0.26 ± 0.05 V from that of the stack with no layer, for an unknown cause. So the zero of these shifts is unsure by about that much, and those from the blank were mostly more negative than the measured ones.", "threshold_shift_of_all_cells_V": {"mean": -0.612, "standard_error": 0.08, "cells": 127, "mean_from_the_stack_with_no_layer": -0.344}, "r2SCAN": {"vacuum_step_hafnia_less_silica_eV": -1.98, "slab_gap_eV": 3.138, "highest_filled_state_shares": {"O": 0.95, "Si": 0.03, "Hf": 0.0, "Sm": 0.02}, "lowest_empty_state_shares": {"O": 0.58, "Si": 0.01, "Hf": 0.25, "Sm": 0.16}, "threshold_shift_V": 1.246, "largest_force_left_eV_per_angstrom": 0.095, "dopants": {"Sm": {"effective_coordination_number": 5.53, "oxygen_bond_angstrom": 2.349, "share_of_its_oxygens_on_Si": 0.53, "share_of_its_oxygens_on_Hf": 0.56}}, "Si_O_Si_bridges": 41, "oxygens_on_one_Si": 15, "O_O_bonds": 0}, "structure_from_the_learned_potentials": {"cell_angstrom": [10.5, 10.5, 30.0], "elements": "O O Si O O O O O O O Si O O O Si Si O O Si Si O O Si Si O O Si O Si Si O Si Si Si Si Si O Si Si O Si O Si O O O O O Si O O O O O O Si O O O O O O O Si O O Si O O O O O O Hf Hf Hf O O O Hf O O O O O Hf O O O Hf Hf Hf O O O Hf O O O O O Hf O O O O O O O Hf O O O O Hf O Hf O O Hf Hf O O O Hf O O O O O Hf O Hf Hf Hf Hf O Hf O O O Hf O Hf O Sm O Sm O O O Sm Sm O O O Sm Sm O Sm O Sm O O", "tags": "10100010110100101111011010000011100011111111101011110000100000100001011122112221211122111112122221211212212122121111121221112222222111121112222111111111111111111111", "positions_angstrom": [[8.275, 8.601, 10.316], [10.096, 2.97, 6.375], [8.773, 9.254, 13.211], [10.276, 7.886, 8.498], [8.275, 9.634, 7.854], [0.673, 5.413, 7.616], [7.729, 3.264, 10.465], [6.567, 9.819, 5.71], [1.216, 6.208, 10.002], [9.686, 10.041, 12.134], [7.968, 6.648, 6.724], [8.08, 7.861, 12.7], [10.433, 0.871, 7.919], [6.603, 4.826, 8.716], [7.512, 7.475, 11.224], [10.237, 1.318, 6.364], [10.313, 4.323, 16.736], [0.749, 7.732, 16.192], [9.326, 3.444, 15.5], [2.213, 5.519, 11.066], [8.426, 7.992, 5.868], [2.711, 2.874, 13.722], [7.593, 0.911, 14.947], [3.906, 7.888, 8.274], [3.527, 6.451, 11.309], [9.047, 0.356, 5.74], [1.273, 0.52, 8.75], [5.052, 3.951, 6.894], [8.095, 9.594, 6.242], [8.754, 8.41, 8.806], [5.837, 4.606, 11.477], [4.34, 7.827, 11.156], [3.221, 2.586, 10.086], [2.573, 0.771, 6.21], [4.541, 2.48, 7.345], [5.128, 10.182, 6.375], [3.907, 8.891, 12.262], [0.67, 9.686, 11.535], [3.01, 9.874, 13.131], [7.642, 10.284, 13.773], [6.901, 4.683, 10.298], [5.923, 7.638, 11.274], [3.962, 2.058, 13.061], [2.668, 4.061, 10.469], [1.505, 5.271, 12.494], [2.347, 10.496, 7.646], [8.224, 2.339, 14.394], [4.578, 6.407, 8.125], [9.384, 3.3, 10.422], [9.614, 4.266, 11.741], [7.852, 5.984, 10.745], [10.266, 2.056, 10.929], [7.896, 7.128, 8.293], [5.435, 1.147, 7.057], [3.135, 2.264, 6.549], [9.962, 4.317, 7.337], [1.757, 0.122, 12.384], [4.354, 2.448, 8.951], [2.32, 7.533, 8.035], [6.473, 6.124, 6.366], [8.878, 5.3, 6.614], [1.109, 0.936, 5.529], [4.055, 8.52, 9.732], [0.96, 6.769, 8.51], [9.624, 3.639, 8.784], [4.681, 8.892, 7.26], [5.628, 5.337, 7.517], [1.973, 1.777, 9.479], [3.78, 10.468, 5.451], [1.014, 8.191, 12.002], [3.953, 0.55, 13.682], [0.88, 9.968, 9.943], [5.853, 5.703, 22.539], [7.108, 2.201, 24.12], [9.159, 4.002, 18.577], [6.083, 2.183, 20.469], [8.576, 5.705, 22.725], [5.853, 2.201, 22.538], [5.816, 0.452, 24.495], [2.35, 9.17, 16.353], [5.814, 7.458, 24.494], [9.883, 7.392, 20.842], [7.582, 2.949, 19.41], [9.996, 8.873, 18.608], [0.561, 3.953, 24.486], [9.692, 7.453, 23.013], [2.796, 5.685, 19.124], [7.35, 7.926, 20.004], [4.629, 0.53, 20.877], [3.767, 0.436, 18.875], [9.689, 9.096, 16.443], [7.11, 9.2, 24.12], [10.348, 2.288, 18.54], [3.328, 2.204, 22.734], [5.856, 9.198, 22.537], [9.69, 3.953, 23.012], [0.562, 0.452, 24.487], [7.842, 5.523, 18.321], [8.578, 9.202, 22.726], [1.866, 7.499, 20.683], [8.289, 7.719, 16.967], [4.44, 7.456, 23.024], [8.558, 0.306, 16.199], [8.257, 7.451, 24.543], [3.002, 3.953, 24.546], [2.261, 9.563, 19.351], [5.814, 3.955, 24.495], [4.748, 3.744, 20.739], [8.255, 3.953, 24.539], [1.852, 9.202, 24.12], [3.226, 0.414, 16.954], [0.56, 7.453, 24.487], [4.834, 9.209, 18.808], [2.339, 1.895, 19.211], [3.391, 7.726, 19.385], [9.935, 3.937, 20.706], [0.642, 2.257, 20.397], [0.604, 5.697, 22.53], [6.253, 1.169, 15.782], [1.854, 5.701, 24.119], [7.109, 5.703, 24.12], [2.926, 3.772, 17.126], [3.101, 7.633, 17.369], [0.761, 10.389, 16.562], [9.691, 0.454, 23.014], [3.325, 9.206, 22.734], [3.001, 0.454, 24.549], [3.326, 5.705, 22.733], [0.6, 2.201, 22.532], [8.257, 0.452, 24.542], [4.442, 0.454, 23.026], [10.295, 0.444, 20.844], [8.774, 7.224, 18.967], [0.525, 9.099, 20.361], [6.033, 9.224, 20.459], [4.442, 3.955, 23.023], [6.947, 0.407, 19.721], [3.439, 3.697, 19.223], [5.957, 5.16, 14.941], [0.602, 9.198, 22.532], [8.574, 2.202, 22.726], [1.854, 2.202, 24.118], [3.0, 7.453, 24.548], [1.026, 5.669, 20.526], [9.702, 8.692, 14.426], [1.332, 2.014, 16.834], [8.214, 3.224, 16.786], [7.572, 5.773, 16.15], [1.977, 3.862, 20.64], [0.155, 2.609, 14.983], [2.488, 8.941, 14.382], [1.604, 5.796, 17.031], [0.623, 3.058, 12.704], [4.667, 7.64, 20.882], [8.827, 4.785, 14.657], [3.809, 1.94, 11.45], [7.188, 1.422, 17.693], [7.043, 4.002, 13.192], [2.42, 5.79, 15.058], [1.054, 7.071, 13.818], [4.983, 2.136, 18.672], [3.937, 4.279, 15.009], [10.448, 5.778, 18.836], [5.229, 2.869, 13.618]]}, "structure_after_r2SCAN": {"cell_angstrom": [10.5, 10.5, 30.0], "elements": "O O Si O O O O O O O Si O O O Si Si O O Si Si O O Si Si O O Si O Si Si O Si Si Si Si Si O Si Si O Si O Si O O O O O Si O O O O O O Si O O O O O O O Si O O Si O O O O O O Hf Hf Hf O O O Hf O O O O O Hf O O O Hf Hf Hf O O O Hf O O O O O Hf O O O O O O O Hf O O O O Hf O Hf O O Hf Hf O O O Hf O O O O O Hf O Hf Hf Hf Hf O Hf O O O Hf O Hf O Sm O Sm O O O Sm Sm O O O Sm Sm O Sm O Sm O O", "tags": "10100010110100101111011010000011100011111111101011110000100000100001011122112221211122111112122221211212212122121111121221112222222111121112222111111111111111111111", "positions_angstrom": [[8.308, 8.588, 10.327], [10.096, 2.97, 6.375], [8.836, 9.31, 13.25], [10.276, 7.886, 8.498], [8.275, 9.634, 7.854], [0.673, 5.413, 7.616], [7.723, 3.328, 10.508], [6.567, 9.819, 5.71], [1.212, 6.203, 10.005], [9.769, 10.037, 12.155], [7.968, 6.648, 6.724], [8.076, 7.945, 12.739], [10.433, 0.871, 7.919], [6.603, 4.826, 8.716], [7.523, 7.511, 11.262], [10.237, 1.318, 6.364], [10.698, 4.358, 16.772], [0.976, 7.893, 16.224], [9.632, 3.6, 15.494], [2.24, 5.522, 11.042], [8.426, 7.992, 5.868], [2.979, 2.908, 13.776], [7.822, 1.085, 14.93], [3.906, 7.888, 8.274], [3.555, 6.455, 11.247], [9.047, 0.356, 5.74], [1.273, 0.52, 8.75], [5.052, 3.951, 6.894], [8.095, 9.594, 6.242], [8.754, 8.41, 8.806], [5.75, 4.619, 11.42], [4.356, 7.84, 11.126], [3.238, 2.583, 10.083], [2.573, 0.771, 6.21], [4.541, 2.48, 7.345], [5.128, 10.182, 6.375], [3.929, 8.892, 12.239], [0.741, 9.696, 11.529], [3.104, 9.94, 13.095], [7.779, 10.429, 13.782], [6.842, 4.712, 10.289], [5.94, 7.675, 11.265], [4.195, 2.099, 13.036], [2.639, 4.044, 10.456], [1.58, 5.239, 12.484], [2.347, 10.496, 7.646], [8.478, 2.505, 14.392], [4.578, 6.407, 8.125], [9.379, 3.279, 10.4], [9.66, 4.223, 11.741], [7.829, 5.972, 10.871], [10.208, 1.993, 10.864], [7.896, 7.128, 8.293], [5.435, 1.147, 7.057], [3.135, 2.264, 6.549], [9.962, 4.317, 7.337], [1.824, 0.175, 12.358], [4.354, 2.448, 8.951], [2.32, 7.533, 8.035], [6.473, 6.124, 6.366], [8.878, 5.3, 6.614], [1.109, 0.936, 5.529], [4.068, 8.55, 9.716], [0.96, 6.769, 8.51], [9.624, 3.639, 8.784], [4.681, 8.892, 7.26], [5.628, 5.337, 7.517], [1.984, 1.752, 9.521], [3.78, 10.468, 5.451], [1.105, 8.213, 11.995], [4.121, 0.57, 13.607], [0.902, 9.952, 9.934], [6.21, 5.883, 22.589], [7.464, 2.381, 24.17], [9.464, 4.189, 18.608], [6.409, 2.368, 20.526], [8.933, 5.885, 22.776], [6.21, 2.382, 22.588], [6.172, 0.632, 24.545], [2.596, 9.329, 16.336], [6.171, 7.638, 24.545], [10.214, 7.56, 20.894], [7.871, 3.186, 19.455], [10.335, 9.038, 18.651], [0.918, 4.134, 24.537], [10.049, 7.633, 23.063], [3.168, 5.872, 19.203], [7.685, 8.131, 20.08], [4.961, 0.704, 20.925], [4.062, 0.608, 18.895], [9.949, 9.257, 16.464], [7.467, 9.38, 24.17], [10.579, 2.418, 18.618], [3.685, 2.384, 22.784], [6.213, 9.378, 22.587], [10.047, 4.133, 23.062], [0.918, 0.633, 24.538], [8.176, 5.718, 18.325], [8.934, 9.382, 22.776], [2.18, 7.68, 20.711], [8.499, 8.002, 17.098], [4.797, 7.636, 23.075], [8.849, 0.472, 16.13], [8.614, 7.631, 24.593], [3.359, 4.133, 24.597], [2.595, 9.767, 19.465], [6.171, 4.136, 24.545], [5.064, 3.915, 20.818], [8.612, 4.133, 24.589], [2.21, 9.382, 24.17], [3.523, 0.525, 16.986], [0.917, 7.633, 24.538], [5.175, 9.404, 18.851], [2.639, 2.072, 19.261], [3.718, 7.925, 19.442], [10.254, 4.122, 20.759], [0.941, 2.433, 20.435], [0.961, 5.877, 22.581], [6.508, 1.34, 15.805], [2.211, 5.881, 24.169], [7.466, 5.883, 24.17], [3.313, 3.946, 17.199], [3.388, 7.862, 17.42], [1.027, 10.534, 16.588], [10.048, 0.634, 23.064], [3.682, 9.386, 22.784], [3.358, 0.634, 24.6], [3.683, 5.885, 22.783], [0.957, 2.381, 22.582], [8.614, 0.632, 24.592], [4.799, 0.634, 23.076], [10.624, 0.618, 20.913], [9.079, 7.411, 19.018], [0.839, 9.279, 20.402], [6.355, 9.424, 20.515], [4.799, 4.136, 23.073], [7.318, 0.6, 19.858], [3.771, 3.867, 19.291], [6.301, 5.297, 14.797], [0.96, 9.378, 22.582], [8.931, 2.382, 22.776], [2.212, 2.383, 24.169], [3.357, 7.633, 24.598], [1.342, 5.853, 20.57], [9.73, 8.716, 14.481], [1.614, 2.219, 16.84], [8.507, 3.458, 16.772], [7.871, 6.024, 16.081], [2.278, 4.044, 20.668], [0.386, 2.686, 14.954], [2.593, 9.072, 14.38], [1.957, 5.963, 17.085], [0.815, 2.959, 12.62], [4.99, 7.844, 20.939], [9.275, 4.987, 14.656], [3.856, 1.978, 11.448], [7.535, 1.562, 17.743], [7.383, 4.125, 13.012], [2.731, 5.948, 15.034], [1.101, 7.042, 13.841], [5.296, 2.3, 18.739], [4.271, 4.374, 14.974], [10.749, 5.939, 18.879], [5.531, 2.843, 13.504]]}, "notes_on_the_results": {"known_limit": "Where our DFT code holds a lanthanide's 4f shell in the core, it uses pslibrary's PAW files with an added f projector. That projector was set by agreement with VASP, so a repeat in VASP isn't wholly independent. "}, "run_times": ["melt and quench of 2 cells with the learned potential PET-MAD, 64 runs (164 atoms): 2,172 to 5,386 s each on 4 vCPUs (AMD EPYC, Intel Xeon).", "r²SCAN relaxation in our DFT code, 128 runs (164 atoms): 154 to 1,190 s each on 16 vCPUs (AMD EPYC, Intel Xeon).", "HSE06 single point in our DFT code, 4 runs (164 atoms): 457 to 624 s each on 16 vCPUs (AMD EPYC)."]}